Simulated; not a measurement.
{"formula": "TmPtGe2", "space_group": "Immm", "property": "Bader charges", "method": {"name": "r²SCAN, with Bader's analysis of the density", "program": "our DFT code", "known_error": "In our tests on ten compounds of lanthanides with 4f in the core, our DFT code's charge on the lanthanide was 0.03 to 0.08 e higher than VASP's, and no other element's differed by more."}, "notes": ["Sites are numbered by element in the order of the structure's list, and are given only where an element's atoms differ by 0.05 e or more.", "A Bader charge is not an oxidation state: in a salt it's usually smaller, and in an alloy it also counts how the atoms share the space.", "Our own script averages the atoms' charges, and gives any maximum of the density on a bond between two like atoms of a non-metal or metalloid to those atoms.", "Electrons between the atoms, as in an electride, count as an atom's unless the density has a maximum there.", "The values leave out spin–orbit coupling.", "The remaining notes are on the crystal's structure and ground state.", "Tm is calculated as trivalent, with its 4f electrons held in the core, so their moment and levels are left out. Its PAW file is pslibrary's, regenerated with an added f projector that was set by agreement with VASP.", "The ground state's values with spin–orbit coupling are our DFT code's without it, plus the changes that VASP finds in r²SCAN, since our DFT code can't add it with our PAW files that hold 4f electrons in the core."], "values": {"mean_charges_e": {"Tm": 1.69, "Pt": -1.4, "Ge": -0.15}, "charges_of_unlike_sites_e": {"Tm1": 1.74, "Tm2": 1.65, "Ge1": -0.12, "Ge2": -0.62, "Ge3": 0.08}, "mean_basin_volumes_Å3": {"Tm": 15.7, "Pt": 23.0, "Ge": 18.4}}, "structure": {"cell": {"a": 4.26, "b": 8.65, "c": 16.396}, "sites": [["Tm", "4g", 0, 0.2357, 0], ["Tm", "4i", 0, 0, 0.1996], ["Pt", "8l", 0, 0.2481, 0.3529], ["Ge", "4i", 0, 0, 0.4281], ["Ge", "4j", 0.5, 0, 0.0735], ["Ge", "8l", 0, 0.3497, 0.2029]], "relaxed_in": "r²SCAN", "starting_structure": "a calculated one from the Materials Project"}, "ground_state": {"method": "r²SCAN", "program": "our DFT code", "energy_above_hull_meV_per_atom": 38, "magnetic_order_without_4f_moments": "none"}, "run_times": {"this_property": ["Our DFT code, r²SCAN single point with Bader charges (16 atoms, 288 k-points): 15 s on 16 vCPUs (AMD EPYC)."]}}